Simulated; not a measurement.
{"formula": "Hg2CdSeS2", "space_group": "Cmc2_1", "property": "surface energy and band edges", "of": {"face": "(1 1 0)", "termination": "HgCdSeS, with Hg2S2 at 2.09 Å beneath it as cut"}, "method": {"name": "r²SCAN+rVV10 on a slab, with HSE06 for the band edges that are marked so", "program": "dft", "known_error": "In our tests on ten faces, ionisation energies were on average 0.4 eV off in HSE06 and 0.8 in r²SCAN, and up to 1.1 and 1.7 too low (MgO), and seven faces' affinities 0.3 and 0.4 eV off on average, and up to 0.9 and 1.2; the surface energy is untested."}, "notes": ["The cut breaks 4.0 Cd–Se (2.64 Å) and 4.0 Hg–S (2.55 Å) bonds per nm², for the two new faces together.", "The slab is bare and stoichiometric. A learned potential (PET-OMat) chose its cut and starting positions, from which r²SCAN+rVV10 relaxed it, with its middle held. A reconstruction may have been missed.", "The values leave out spin–orbit coupling."], "caution": "The crystal's structure or ground state is in some doubt; see the notes after the results.", "structure": {"cell": {"a": 12.642, "b": 7.3, "c": 6.891}, "sites": [["Hg", "8b", 0.1714, 0.1621, 0], ["Cd", "4a", 0, 0.3235, 0.4831], ["Se", "4a", 0, 0.3321, 0.8667], ["S", "8b", 0.1674, 0.1657, 0.371]], "relaxed_in": "r²SCAN+rVV10", "starting_structure": "a calculated one from the Alexandria database", "slab": {"atoms": 36, "thickness_A": 19.0, "surface_cell": {"a": 6.89, "b": 7.3, "gamma": 90.0}}}, "values": {"surface_energy_J_per_m2": 0.38, "ionisation_energy_eV": 5.76, "electron_affinity_eV": 5.51, "ionisation_energy_hse06_eV": 6.08, "electron_affinity_hse06_eV": 5.25, "gap_at_face_eV": 0.25, "tensile_surface_stress_averaged_over_directions_N_per_m": 0.3, "outer_atoms_move_out_from_slab_middle_A": {"Cd": -0.52, "Se": 0.23, "S": 0.14, "Hg": -0.52}}, "ground_state": {"method": "r²SCAN+rVV10", "program": "dft", "energy_above_hull_meV_per_atom": 43, "magnetic_order": "none"}, "notes_on_the_results": {"notes": ["Another cut of this face gives 0.34 J/m², as the mean of its two sides.", "The remaining notes are on the crystal's structure and ground state.", "In r²SCAN+rVV10, a gap as narrow as this crystal's is often half the real one, or less."]}, "run_times": {"this_property": ["The learned potential PET-OMat, first guess at the structure, which DFT may not use (12 atoms): 10 s on 4 vCPUs (AMD EPYC).", "The learned potential PET-OMat, screening and relaxations of candidate slabs, 3 runs (at most 128 atoms): from 39 s (1 face) to 3.9 min (12 faces) on 16 vCPUs (Intel Xeon), summing to 5.2 min.", "r²SCAN+rVV10 relaxation in a fixed cell, 3 runs (16 k-points, cell with vacuum): from 5 s (24 atoms, 5 steps) to 6 s (36 atoms, 6 steps) on one H100 GPU, summing to 16 s.", "r²SCAN+rVV10 relaxation in a fixed cell, 4 runs (cell with vacuum): from 32 s (24 atoms, 16 k-points, 5 steps) to 1.7 min (36 atoms, 16 k-points, 7 steps) on 16 vCPUs (AMD EPYC), summing to 4.2 min.", "r²SCAN+rVV10 single point, 6 runs (cell with vacuum): from 17 s (24 atoms, 9 k-points) to 48 s (36 atoms, 20 k-points) on 16 vCPUs, summing to 3.4 min.", "r²SCAN+rVV10 single point, 7 runs: from 21 s (12 atoms, 120 k-points) to 1.7 min (36 atoms, 15 k-points, cell with vacuum) on 4 vCPUs, summing to 6.5 min.", "r²SCAN+rVV10 single point (36 atoms, 20 k-points, cell with vacuum): 4 s on one H100 GPU.", "r²SCAN+rVV10 single point with band energies, 3 runs (36 atoms, 20 k-points, cell with vacuum): from 75 s to 78 s (both of those: bands at 16 k-points) on 16 vCPUs (AMD EPYC), summing to 3.9 min.", "r²SCAN+rVV10 single point with band energies, 2 runs (12 atoms, bands at 1 k-point): 14 s (64 k-points) and 26 s (60 k-points) on 4 vCPUs.", "HSE06 single point (12 atoms, 60 k-points): 43 s on 16 vCPUs (Intel Xeon).", "HSE06 single point with band energies (12 atoms, 60 k-points, bands at 5 k-points): 64 s on 16 vCPUs (AMD EPYC).", "HSE06 single point, 3 runs (24 atoms, 9 k-points, cell with vacuum): 8.1 to 11 min each on 16 vCPUs (AMD EPYC), summing to 28 min.", "Together these used 13 vCPU-hours and 20 s of an H100.", "These runs were for 4 cuts of its faces together."]}}